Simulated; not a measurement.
{"formula": "Ir2Si", "space_group": "Pnma", "property": "shifts of the vibrations at Γ with pressure", "method": {"name": "harmonic modes at Γ, from force constants by perturbation theory in r²SCAN, in cells with 2% less and more volume, with the shape and atoms relaxed", "program": "The DFT code, with our own scripts for the modes and their slopes", "known_error": "In our only test on a metal, Sb, the slope was nearly twice the measured one, while in 14 insulators without moments, half of 62 measured slopes, all under 10 cm⁻¹ per GPa, were met within 0.4."}, "notes": ["A Grüneisen parameter is −d ln ν/d ln V, and a slope is that times the frequency over the bulk modulus, both at zero pressure and 0 K.", "In our tests, two codes' Grüneisen parameters differed by up to 0.15 for lines above 170 cm⁻¹, and mostly by up to 0.4 for those from 90 to 150, and none under 90 was compared. For a line near 90 cm⁻¹ that pressure softens fast, they were −5.9 and −4.4.", "In our tests on 20 non-magnetic metals in r²SCAN, 1.5 times the k-points along each axis changed the highest line's Grüneisen parameter by 3% or less in 18, and by 10 and 14% in the other two.", "The k-points can move a metal's low modes far: in our tests a denser mesh raised one by half in one metal, and made a large imaginary one real in another.", "The values leave out spin–orbit coupling.", "The remaining notes are on the crystal's structure and ground state.", "A real form can lie above another if it is made at high pressure or temperature. DFT can also misrank two forms, as r²SCAN puts rutile above anatase, and hcp Co above bcc."], "caution": "Some of these results are doubtful; see the notes after them.", "structure": {"cell": {"a": 5.281, "b": 3.985, "c": 7.669}, "sites": [["Ir", "4c", 0.0232, 0.25, 0.2], ["Ir", "4c", 0.1603, 0.25, 0.574], ["Si", "4c", 0.2063, 0.25, 0.8989]], "relaxed_in": "r²SCAN", "starting_structure": "a calculated one from the Materials Project"}, "values": {"highest_mode_slope_cm-1_per_GPa": 1.9, "highest_mode_gruneisen_parameter": 1.57, "least_gruneisen_parameter_of_modes_from_50_cm-1": 1.1, "modes": [{"frequency_cm-1": 96, "symmetry": "Au", "allowed_in": "neither Raman nor infrared", "gruneisen_parameter": 2.0, "slope_cm-1_per_GPa": 0.7, "kinetic_energy_and_motion": "Ir 95%"}, {"frequency_cm-1": 99, "symmetry": "Ag", "allowed_in": "Raman", "gruneisen_parameter": 2.3, "slope_cm-1_per_GPa": 0.7, "kinetic_energy_and_motion": "Ir 97%"}, {"frequency_cm-1": 105, "symmetry": "B1g", "allowed_in": "Raman", "gruneisen_parameter": 2.2, "slope_cm-1_per_GPa": 0.8, "kinetic_energy_and_motion": "Ir 99%"}, {"frequency_cm-1": 110, "symmetry": "B3u", "allowed_in": "infrared", "gruneisen_parameter": 4.1, "slope_cm-1_per_GPa": 1.5, "kinetic_energy_and_motion": "Ir 100%"}, {"frequency_cm-1": 113, "symmetry": "Ag", "allowed_in": "Raman", "gruneisen_parameter": 1.8, "slope_cm-1_per_GPa": 0.7, "kinetic_energy_and_motion": "Ir 99%"}, {"frequency_cm-1": 113, "symmetry": "B3g", "allowed_in": "Raman", "gruneisen_parameter": 2.9, "slope_cm-1_per_GPa": 1.1, "kinetic_energy_and_motion": "Ir 97%"}, {"frequency_cm-1": 113, "symmetry": "B1u", "allowed_in": "infrared", "gruneisen_parameter": 1.7, "slope_cm-1_per_GPa": 0.6, "kinetic_energy_and_motion": "Ir 94%"}, {"frequency_cm-1": 116, "symmetry": "B2g", "allowed_in": "Raman", "gruneisen_parameter": 2.2, "slope_cm-1_per_GPa": 0.8, "kinetic_energy_and_motion": "Ir 99%"}, {"frequency_cm-1": 127, "symmetry": "B2g", "allowed_in": "Raman", "gruneisen_parameter": 2.7, "slope_cm-1_per_GPa": 1.1, "kinetic_energy_and_motion": "Ir 97%"}, {"frequency_cm-1": 135, "symmetry": "B3u", "allowed_in": "infrared", "gruneisen_parameter": 1.9, "slope_cm-1_per_GPa": 0.8, "kinetic_energy_and_motion": "Ir 98%"}, {"frequency_cm-1": 142, "symmetry": "B2g", "allowed_in": "Raman", "gruneisen_parameter": 1.8, "slope_cm-1_per_GPa": 0.8, "kinetic_energy_and_motion": "Ir 93%"}, {"frequency_cm-1": 148, "symmetry": "Au", "allowed_in": "neither Raman nor infrared", "gruneisen_parameter": 2.4, "slope_cm-1_per_GPa": 1.2, "kinetic_energy_and_motion": "Ir 99%"}, {"frequency_cm-1": 153, "symmetry": "Ag", "allowed_in": "Raman", "gruneisen_parameter": 2.3, "slope_cm-1_per_GPa": 1.2, "kinetic_energy_and_motion": "Ir 94%"}, {"frequency_cm-1": 157, "symmetry": "B2u", "allowed_in": "infrared", "gruneisen_parameter": 2.4, "slope_cm-1_per_GPa": 1.3, "kinetic_energy_and_motion": "Ir 100%"}, {"frequency_cm-1": 157, "symmetry": "B3g", "allowed_in": "Raman", "gruneisen_parameter": 1.9, "slope_cm-1_per_GPa": 1.0, "kinetic_energy_and_motion": "Ir 95%"}, {"frequency_cm-1": 162, "symmetry": "Ag", "allowed_in": "Raman", "gruneisen_parameter": 1.1, "slope_cm-1_per_GPa": 0.6, "kinetic_energy_and_motion": "Ir 87%"}, {"frequency_cm-1": 163, "symmetry": "B1g", "allowed_in": "Raman", "gruneisen_parameter": 1.7, "slope_cm-1_per_GPa": 0.9, "kinetic_energy_and_motion": "Ir 91%"}, {"frequency_cm-1": 165, "symmetry": "B1u", "allowed_in": "infrared", "gruneisen_parameter": 2.7, "slope_cm-1_per_GPa": 1.5, "kinetic_energy_and_motion": "Ir 98%"}, {"frequency_cm-1": 172, "symmetry": "B3u", "allowed_in": "infrared", "gruneisen_parameter": 1.99, "slope_cm-1_per_GPa": 1.1, "kinetic_energy_and_motion": "Ir 96%"}, {"frequency_cm-1": 188, "symmetry": "B1u", "allowed_in": "infrared", "gruneisen_parameter": 2.78, "slope_cm-1_per_GPa": 1.7, "kinetic_energy_and_motion": "Ir 100%"}, {"frequency_cm-1": 194, "symmetry": "B2g", "allowed_in": "Raman", "gruneisen_parameter": 2.71, "slope_cm-1_per_GPa": 1.8, "kinetic_energy_and_motion": "Ir 97%"}, {"frequency_cm-1": 260, "symmetry": "B3u", "allowed_in": "infrared", "gruneisen_parameter": 1.6, "slope_cm-1_per_GPa": 1.4, "kinetic_energy_and_motion": "Si 91%; stretches Ir–Si"}, {"frequency_cm-1": 268, "symmetry": "B1u", "allowed_in": "infrared", "gruneisen_parameter": 1.99, "slope_cm-1_per_GPa": 1.8, "kinetic_energy_and_motion": "Si 92%; stretches Ir–Si"}, {"frequency_cm-1": 279, "symmetry": "Ag", "allowed_in": "Raman", "gruneisen_parameter": 2.29, "slope_cm-1_per_GPa": 2.1, "kinetic_energy_and_motion": "Si 82%, Ir 18%; stretches Ir–Si"}, {"frequency_cm-1": 310, "symmetry": "B2g", "allowed_in": "Raman", "gruneisen_parameter": 1.96, "slope_cm-1_per_GPa": 2.0, "kinetic_energy_and_motion": "Si 89%; stretches Ir–Si"}, {"frequency_cm-1": 337, "symmetry": "B2u", "allowed_in": "infrared", "gruneisen_parameter": 2.23, "slope_cm-1_per_GPa": 2.5, "kinetic_energy_and_motion": "Si 93%; stretches Ir–Si"}, {"frequency_cm-1": 345, "symmetry": "B1g", "allowed_in": "Raman", "gruneisen_parameter": 2.27, "slope_cm-1_per_GPa": 2.6, "kinetic_energy_and_motion": "Si 90%; stretches Ir–Si"}, {"frequency_cm-1": 347, "symmetry": "Au", "allowed_in": "neither Raman nor infrared", "gruneisen_parameter": 2.19, "slope_cm-1_per_GPa": 2.5, "kinetic_energy_and_motion": "Si 94%; stretches Ir–Si"}, {"frequency_cm-1": 351, "symmetry": "Ag", "allowed_in": "Raman", "gruneisen_parameter": 1.69, "slope_cm-1_per_GPa": 2.0, "kinetic_energy_and_motion": "Si 95%; stretches Ir–Si"}, {"frequency_cm-1": 352, "symmetry": "B1u", "allowed_in": "infrared", "gruneisen_parameter": 1.88, "slope_cm-1_per_GPa": 2.2, "kinetic_energy_and_motion": "Si 94%; stretches Ir–Si"}, {"frequency_cm-1": 355, "symmetry": "B3g", "allowed_in": "Raman", "gruneisen_parameter": 2.15, "slope_cm-1_per_GPa": 2.5, "kinetic_energy_and_motion": "Si 92%; stretches Ir–Si"}, {"frequency_cm-1": 366, "symmetry": "B3u", "allowed_in": "infrared", "gruneisen_parameter": 2.06, "slope_cm-1_per_GPa": 2.5, "kinetic_energy_and_motion": "Si 97%; stretches Ir–Si"}, {"frequency_cm-1": 371, "symmetry": "B2g", "allowed_in": "Raman", "gruneisen_parameter": 1.57, "slope_cm-1_per_GPa": 1.9, "kinetic_energy_and_motion": "Si 97%; stretches Ir–Si"}], "bulk_modulus_GPa": 301, "percent_change_of_axes_for_1_percent_of_volume": {"a": 0.33, "b": 0.28, "c": 0.39}}, "ground_state": {"method": "r²SCAN", "program": "dft", "energy_above_hull_meV_per_atom": 75, "magnetic_order": "none"}, "notes_on_the_results": {"notes": ["If it's really a metal, free electrons largely hide the infrared lines.", "A separate calculation of its harmonic spectrum, by frozen waves, found no imaginary mode at its own wavevectors.", "The remaining notes are on the crystal's structure and ground state.", "Another structure of this formula, one from Alexandria in space group Fm-3m, lies 43 meV per atom below the crystal."]}, "run_times": {"this_property": ["r²SCAN relaxation in a fixed cell, 8 runs (12 atoms, 560 k-points): from 9 s (2 steps) to 30 s (4 steps) on 16 vCPUs (AMD EPYC), summing to 2.6 min.", "r²SCAN DFPT Γ-point phonons with their ground state, 3 runs (12 atoms, 560 k-points): 17 to 18 min each on 16 vCPUs (AMD EPYC), summing to 52 min.", "Together these used 15 vCPU-hours."]}}